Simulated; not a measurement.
{"formula": "K3Ta2AsSe11", "space_group": "Cc", "property": "a calculation that gave no result", "of": "a U for most anions' p and metals' d shells, and the gap", "method": {"name": "ACBN0, starting from the crystal as relaxed in r²SCAN+rVV10", "program": "Octopus 16.4", "in_general": "ACBN0 gives most anions' p shells and most metals' filled or filling d shells a U, from their Hartree–Fock energy, self-consistently in PBEsol without spin–orbit coupling. Its orbitals aren't orthogonalised, which can change gaps by 1 eV. A magnet starts from its ground state's order, and its orbitals' states aren't searched. On 67 crystals, four magnetic, our tests missed measured gaps by 0.5 eV on average, and by up to 2.4. Our own scripts read the gaps from them."}, "notes": ["Its times may leave out other runs that it had begun."], "structure": {"cell": {"a": 14.902, "b": 12.882, "c": 9.946, "beta": 100.61}, "sites": [["K", "4a", 0, 0.0674, 0], ["K", "4a", 0.1174, 0.417, 0.7547], ["K", "4a", 0.2431, 0.0751, 0.6626], ["Ta", "4a", 0.1988, 0.2286, 0.2728], ["Ta", "4a", 0.3832, 0.2921, 0.0878], ["As", "4a", 0.4604, 0.1495, 0.8173], ["Se", "4a", 0.0372, 0.1703, 0.6742], ["Se", "4a", 0.087, 0.3117, 0.0724], ["Se", "4a", 0.1174, 0.3497, 0.4268], ["Se", "4a", 0.1271, 0.076, 0.3299], ["Se", "4a", 0.2031, 0.2019, 0.0127], ["Se", "4a", 0.2986, 0.4656, 0.0264], ["Se", "4a", 0.3078, 0.4062, 0.2521], ["Se", "4a", 0.332, 0.248, 0.4838], ["Se", "4a", 0.3683, 0.1554, 0.2945], ["Se", "4a", 0.3915, 0.3159, 0.8284], ["Se", "4a", 0.395, 0.0922, 0.0123]], "relaxed_in": "r²SCAN+rVV10", "starting_structure": "a measured one from the Crystallography Open Database"}, "notes_on_the_results": {"notes": ["The calculation was stopped at our limit on time or memory, which doesn't show that ACBN0 fails here."]}, "run_times": {"this_calculation": ["Octopus, PBEsol ACBN0 self-consistent DFT+U ground state, unfinished (34 atoms, 2×2×2 k-mesh, 58×58×60 real-space grid): 5.8 h on 60 vCPUs (Intel Xeon)."]}}